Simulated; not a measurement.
{"formula": "Na2CdSiS4", "space_group": "I-4", "property": "band gap", "method": {"name": "HSE06, without phonons or spin–orbit coupling, but for the values that name the coupling", "program": "dft", "known_error": "In our tests on 150 semiconductors to which it gave 1 to 4 eV, HSE06 missed the measured gap by 0.3 eV on average, and was up to about 1 eV too narrow in ionic ones."}, "notes": ["Coordinates of k are in the reciprocal axes of the conventional cell."], "structure": {"cell": {"a": 6.318, "c": 9.661}, "sites": [["Na", "2a", 0, 0, 0], ["Na", "2c", 0, 0.5, 0.25], ["Cd", "2b", 0, 0, 0.5], ["Si", "2d", 0, 0.5, 0.75], ["S", "8g", 0.1919, 0.2868, 0.6338]], "relaxed_in": "r²SCAN", "starting_structure": "a calculated one from the Open Quantum Materials Database"}, "values": {"band_gap_eV": 3.8, "gap_type": "indirect", "valence_top_at": "zone-boundary point k = (0.5, 0.5, 0)", "conduction_bottom_at": "Γ", "least_direct_gap_eV": 4.07, "least_direct_gap_at": "Γ", "band_gap_with_spin_orbit_eV": 3.79}, "ground_state": {"method": "r²SCAN", "program": "dft", "energy_above_hull_meV_per_atom": 20, "band_gap_eV": 3.26, "magnetic_order": "none"}, "notes_on_the_results": {"notes": ["The gap with spin–orbit coupling is HSE06's, less the 0.01 eV that the coupling takes from the gap in r²SCAN on this structure."]}, "run_times": {"this_property": ["HSE06 single point with band energies (8 atoms, 3×3×3 k-mesh, bands at 4 k-points): 8 s on 16 vCPUs (AMD EPYC).", "r²SCAN+SOC single point with band energies (8 atoms, 4×4×4 k-mesh, with a search for the band edges over many further k-points): 8 s on 16 vCPUs (AMD EPYC).", "Together these used 4.3 vCPU-minutes.", "Of these, the runs added for a study of the band edges with spin–orbit coupling (methods run: r²SCAN+SOC) used 2.1 vCPU-minutes.", "A calculation may also rest on runs that weren't added for it."]}}